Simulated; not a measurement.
{"formula": "Sr3In2P4", "space_group": "Pnnm", "property": "refractive index and optical absorption", "method": {"name": "r²SCAN+rVV10 by independent particles, moved to HSE06's gap, without excitons, local fields, phonons or spin–orbit coupling", "program": "dft", "known_error": "In our tests on 54 crystals with direct gaps over 1.2 eV, it missed the refractive index measured below the gap by 3% on average, while Abbe numbers were about a quarter too high, and absorption near the edge was often only half the measured."}, "notes": ["The onsets share the error of HSE06's gap. In our tests on 150 semiconductors to which it gave 1 to 4 eV, HSE06 missed the measured gap by 0.3 eV on average, and was up to about 1 eV too narrow in ionic ones."], "caution": "Some of these results are doubtful; see the notes after them.", "structure": {"cell": {"a": 6.849, "b": 16.289, "c": 4.297}, "sites": [["Sr", "2a", 0, 0, 0], ["Sr", "4g", 0.2883, 0.1985, 0], ["In", "4g", 0.1341, 0.4146, 0], ["P", "4g", 0.2388, 0.5676, 0], ["P", "4g", 0.2453, 0.8339, 0]], "relaxed_in": "r²SCAN+rVV10", "starting_structure": "a calculated one from the Materials Project"}, "values": {"refractive_index_at_long_wavelengths": 2.9, "electronic_permittivity": 8.43, "refractive_index_at_589_nm": 3.23, "refractive_index_at_589_nm_by_polarisation": {"along a": 3.07, "along b": 3.34, "along c": 3.28}, "birefringence_at_long_wavelengths": 0.121, "birefringence_at_589_nm": 0.263, "abbe_number": null, "onset_of_direct_absorption_at_1_per_μm_eV": 1.45, "onset_above_band_gap_eV": 0.12, "onset_of_direct_absorption_at_10_per_μm_eV": 2.64, "direct_absorption_at_589_nm_per_μm": 4.1, "efficiency_of_an_ideal_solar_cell_0.5_μm_thick_by_direct_absorption_percent": 29.2}, "ground_state": {"method": "r²SCAN+rVV10", "program": "dft", "energy_above_hull_meV_per_atom": 0, "magnetic_order": "none"}, "notes_on_the_results": {"notes": ["Every transition is moved up by 0.35 eV, which makes the least direct gap 1.33 eV, as in HSE06. That is also its band gap.", "The transition across r²SCAN+rVV10's least direct gap, at Γ, is allowed: its Kane energy 2|p|²/m is 1.26 eV, as a mean over polarisations (0.00 along a, 0.00 along b and 3.8 along c). Another strong transition lies only 0.08 eV higher, and isn't counted.", "Some polarisation reaches 1 per μm at 1.38 eV, and at 1.58 eV all of them do, a spread of 0.20 eV. By axis, it is first reached at 1.43 eV along a, 1.58 eV along b and 1.38 eV along c.", "Up to 8 eV, the mean ε₂, smoothed, has a peak of 15 at 3.9 eV.", "Light of 589 nm lies above the direct gap, so the index there is the real part of a complex one, which we haven't tested and which can change fast with the wavelength. The mean index rises by 0.2950 from 656 to 486 nm, for an Abbe number of 7.6, which doesn't count, since the crystal absorbs at or near those wavelengths.", "Sunlight (AM1.5G) offers 35.2 mA/cm² above the band gap of 1.33 eV, of which a film 500 nm thick on a mirror, with no reflection at its front, absorbs 30.7. With only the radiative loss of a perfect absorber with that gap, a film's efficiency would be 29.2%.", "The remaining notes are on the crystal's structure and ground state.", "Learned potentials relaxed some other structures of this formula and put them higher, and DFT didn't calculate them, so one may still be lower.", "At its size, the gap in r²SCAN+rVV10 is typically 20 to 40% too narrow, by our tests, and can be under half the real one."]}, "run_times": {"this_property": ["HSE06 single point with band energies (18 atoms, 30 k-points, bands at 1 k-point): 26 s on 32 vCPUs (AMD EPYC).", "r²SCAN+rVV10 single point with independent-particle optics, 2 runs (18 atoms, 80 k-points): 22 s (1 k-point for the optics, 58 empty bands) and 3.2 min (116 empty bands) on 16 vCPUs.", "Together these used 70 vCPU-minutes."]}}